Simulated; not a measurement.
{"film": "Ru", "face": "Ru(10-11)", "precursor": "Ru(dmpd)2", "co_reactants": ["O3", "H2"], "abbreviations": {"dmpd": "2,4-dimethylpentadienyl, C7H11", "Hdmpd": "2,4-dimethyl-1,3-pentadiene, C7H12"}, "about": "A calculated cycle of thermal atomic layer deposition (ALD), in growth on one face of the film itself, so it says nothing of nucleation on another material. Its values are calculated, and use a measurement only where they say so. The precursor and the process may never have been tried, and volatility wasn't calculated. * marks an adsorbed species, (g) a gas and (s) a solid. Formulas show which atoms are joined, and no multiple bonds.", "caveat": "In rev-vdW-DF2's tests of this slab with Cl, CO and an adatom, a finer k-mesh than the energies' moved an energy of adsorption by up to 0.02 eV (1.0%), a wider cell (where the site was the same) by 0.008 eV (0.4%), and more held layers by 0.09 eV (4.8%), where the percentages are of those energies' mean size.", "series": ["Thermal ALD on Ru(10-11) with O3 and then H2, in which the metal's precursor changes", "Thermal ALD on Ru(10-11) from Ru(dmpd)2, in which the co-reactant changes", "Thermal ALD from Ru(dmpd)2 and O3 and then H2, in which the film or its face changes"], "conditions": "Ru(dmpd)2 at 10 Pa for 2 s, then O3 at 100 Pa for 10 s, then H2 at 100 Pa for 10 s, each followed by 5 s in vacuum.", "method": {"slab": "The slab was cut from the crystal at rev-vdW-DF2's lattice (a = 2.711, c = 4.276 Å), and is 6.5 Å thick, with its lowest 50% of atoms held. In rev-vdW-DF2 its surface energy is 10% above that of the lowest face that was tried, (0001).", "dft": "Plane-wave PAW DFT in our DFT code. Each adsorbed fragment and each step was calculated alone on a slab about 11 to 14 Å wide. Learned potentials proposed poses and paths, and rev-vdW-DF2 gave the structures and the adsorbates' harmonic vibrations. r²SCAN+rVV10, optB88-vdW and RPBE are single points on those. optB88-vdW is close kin to rev-vdW-DF2, so their agreement shows little. RPBE has no dispersion, and can leave a molecule unbound on those structures, which acts as a false barrier to its landing, so its kinetics means little for bulky precursors.", "network": "The steps were listed by rule: the loss of each ligand, the scissions of small fragments, chosen transfers of H and of ligands, and the ways to volatile products. A step outside that list may be faster. A metal complex or silane that any of our cycles doses is taken only in the pose in which it lands, even where a step makes it on the face. Some have a form that is lower by 0.2 to about 2 eV, so such a step can be far too slow. A larger ligand breaks down only by the one or two routes that a rough search with the learned potential PET-MAD found easiest, and takes H in one order. That choice matters: for one Ru precursor, adding other cycles' carbon fragments cut the growth 7 to 600 times, and the precursor's own deposition thousands of times.", "rates": "Harmonic transition-state theory, on the adsorbates' own modes less a saddle's lowest, with those under 50 cm⁻¹ raised to that, and ideal gases with their full entropy. There's no tunnelling, and equivalent paths count once. Diffusion and a molecule's landing in its adsorbed state are assumed to have no barrier. An atom joins or leaves a solid, with no barrier, as a bare adatom. On a flat face a lone one usually lies well above the solid, so the last ligand may leave more easily at a real step or island. A metal atom can also do so with one of the face's O, as at a kink, and in a further run with one halogen. Either can give etching, which may or may not be real. Where DFT's layers of a compound film's own elements, or of Al or Zn, gather into islands, atoms also pass straight between those and the solids, which can speed etching as well as growth, though a step's values are a lone adatom's. Other atoms first have to leave theirs.", "simulation": "Our own mean-field rate equations, with 15 sites a nm² and nothing fitted to measurements, ran from the clean face for up to 100 cycles. Residues can go on building up for thousands, so even a growth that isn't marked as still changing may later fall, or stop. By-products never return, one with a metal, Si or B but no C or H leaves no faster than its vapour pressure in that functional allows (where it isn't also a reactant, and the calculated solids and 100 Pa of O2 can make it up; RPBE's is often many powers of ten above the others', and can give false etching), and the face keeps its structure. In a cycle, residues stay on top and block the face, and a solid that their chemical potentials favour is only noted. The precursor was also run by itself, on the steps that all its cycles on this face share, and once more with its metal's carbides, nitrides, oxides and phosphides free to grow and one atomic layer of the film within reach. Any carbon of its own can also become graphite, with no barrier, in a third such run, and in no other. In those three its own O, and its N except on a nitride, are crowded as its other fragments are. No other solid has a surface of its own, so the model can miss the growth of an oxide that ends a real window. The cycles ended sooner only where they repeated exactly, or were very slow to integrate. Any others are marked as still changing if their deposit varied by over 5% plus 0.005 atoms a nm² in the last 30, unless they swing. A swing's mean can depend on the time steps. Bare foreign adatoms that are under 1e-20 a site name no solid, unless the face also holds islands of them, or bare carbon chains.", "crowding": "A fragment's binding weakens as in DFT's layers of it, or of one with the same two or more atoms other than H, and steeply beyond the densest, which a small cell can make too sharp for a large ligand. Any other, and NH3, is raised by the layer's spreading pressure times its van der Waals footprint, and if it's volatile by at most its binding. Any attraction in DFT's layers is left out, unless single atoms gather into islands. A gas with a calculated vapour pressure counts as volatile above 1e-4 Pa, a sharp switch that can itself start or stop the growth. Only this cycle's own layers lend their curves, so another cycle on this face may crowd the same fragment differently. A molecule that may lie on top of the layer takes almost no room, so one that evaporates slowly can pile up past a layer. A metal complex's saddle is raised as its reactants are, and any other by the mean of its two sides. There are no hydrogen bonds between unlike species, so NH3 and H2O are hindered too much. In 5678 of our rev-vdW-DF2 calculations of a fragment or a saddle in a layer of another, made after this rule was chosen, the mean rise was 0.52 eV, and 0.80 eV by this rule, whose mean error was 0.50 eV (77% of the rises' mean size). 40% of those layers were of O, CO, Cl or F, and 75% on pure metals. A full layer can jam, since a step's products need their whole size in it, which can give a false lack of growth. Growth can be very sensitive to those sizes: making one residue 7% smaller cut one cycle's a hundredfold, and giving fragments that differ only in H their own sizes, in place of one, moved some onsets by over 200 K, in several functionals alike. The model also assumes that H crowds only H, that bare metal atoms crowd only each other, that a co-reactant's own O, N, halogen, Si, B, Al or Zn species crowd only each other (but for O beside a halide or oxide precursor), and that all the rest crowd each other. In DFT's layers those groups do crowd each other. The assumption stands in for a real layer's defects and for reactions on top of it, so the groups' amounts can add up to more than a real face holds. One further run has a single group. Where a layer was calculated in two cells, and its lone fragment binds more strongly in the wider one than in the narrower, that gain is left out, as is any smaller repulsion. Here an adsorbed metal atom with two or more O and nothing else is crowded as those O are, since by its footprint it would take the place of a layer of O. DFT's few cells of such oxides among O crowd them less than that, so their escape may be underestimated."}, "checks_against_measurements": ["This model missed our pass mark against published processes (70% of each outcome right, and temperatures within 50 K, better than guessing their median and 75% in order). So did an earlier version, whose cases guided its changes. It ran at its own doses, on flat faces, and is fitted to no case, but wasn't built blind to any. Growth counted, self-limited or not, at any temperature that the paper tried, unless one foreign solid stayed favoured. The figures are rev-vdW-DF2's. Its new cases are too few for a pass. Of 6 processes that grew the metal, it grew it in 3, but all of those are just old cases with one more dose. In 6 that grew an oxide or a nitride, it grew no metal, but nothing else either. For 7 precursors, its temperatures of decomposition were a mean 219 K from the published ones (42% of the absolute temperature; +162 K with its sign), or 120 K (23%; +40 K) if their carbon can become graphite, against 85 K for guessing their median. Many of the published ones are only upper bounds, and one is disputed. On the old cases, which are no test of the changes, it grew the metal in 19 of the 24 that did (RPBE in 4, and rev-vdW-DF2 in 2 if every adsorbate crowds every other), and wrongly in 3 of the 11 that didn't. It was off by 78 K (16%; +58 K) in 18 lowest reported temperatures of growth, against 47 K for guessing, and by 267 K (50%; +255 K) in 8 of decomposition, or 126 K (24%; +37 K) with graphite, against 86 K. Temperatures outside 50 to 650 °C count as those ends, and without graphite 9 of the 15 precursors didn't decompose below 650 °C. Most of the processes that grew the metal burn the ligands of Ru, Rh or Ir, and none confirms the model's growth from a chloride, or of a silicide or an aluminide.", "The model also missed our pass mark on published processes for Co, Cu, Ni, Pt, W and four nitrides, with no silicide or aluminide among them. They were listed beforehand, but the model was then changed after runs on closely related cycles, and a few weren't calculated. In rev-vdW-DF2 it grew the metal in 13 of 15 that did (7 if every adsorbate crowds every other, and 4 in RPBE), though two of those were only a Cu precursor's own decomposition. The count stayed at 13 until more of nitrogen's steps were added, which made it 14, but that came after these results had been seen, so the gain is no test. It grew the metal in just 2 of 12 more that had been set aside as poorer tests. It grew a conducting nitride in 2 of 10 that did, and only from 450 °C. Of 28 that gave an oxide, another nitride or nothing, it wrongly grew the conductor in 11 (4 with that crowding), and nothing in 14. With O₂ or O₃ as the only co-reactant, all 12 processes of Co, Cu, Ni and W really gave oxides, but it gave the metal in 7. It was off by a mean 122 K (23% of the absolute temperature; +89 K with its sign) in 11 lowest reported temperatures of growth, most of all on the nitrides, against 79 K for guessing their median. In 11 temperatures of decomposition, many only bounds and none on Cu or Ni, it was off by 264 K (51%; +264 K), or 135 K (26%; +84 K) with graphite, against 66 K. Those figures count as 650 °C the 2 that didn't grow below that, and the 7 that didn't decompose (1 with graphite).", "Against the tabulated enthalpies of 26 whole reactions of 12 precursors (halides, carbonyls and RuO₄), for each molecule of precursor, the mean absolute error was 1.57 eV (47% of the mean size) in rev-vdW-DF2, 1.59 (47%) in r²SCAN+rVV10, 1.94 (57%) in optB88-vdW and 1.76 (52%) in RPBE. Every one was too far uphill in every method, so the methods' spread doesn't show this error. VASP repeated three of them in all but RPBE, and was a further 0.05 to 0.36 eV uphill (2% to 13% of the error). In rev-vdW-DF2, 93 differences between them of over 0.3 eV (5.1 on average) were 15% off, and 95% had the right sign. So rev-vdW-DF2 missed our pass mark (0.5 eV and 15%). For 3 that burn two precursors' ligands, the mean absolute error was 5.53 eV (8.9% of the mean size) in rev-vdW-DF2, 4.46 (7.1%) in r²SCAN+rVV10, 5.67 (9.1%) in optB88-vdW and 4.88 (7.8%) in RPBE. So rev-vdW-DF2 missed our pass mark (the same).", "Against 15 barriers of small molecules on Ru, Rh, Ir and NiAl, derived from measurements (three are those of functionals that match molecular beams, one of them RPBE), the mean absolute error was 0.41 eV (46% of the mean size) in rev-vdW-DF2, 0.50 (55%) in r²SCAN+rVV10, 0.35 (39%) in optB88-vdW and 0.16 (18%) in RPBE. On average rev-vdW-DF2 put the 7 from the gas 0.56 eV (77%) too low, the 5 splittings on the surface 0.29 eV (31%) too low and the 3 recombinations 0.28 eV (22%) too high. In rev-vdW-DF2, 29 differences between them of over 0.2 eV (0.87 on average) were 58% off, and 86% had the right sign. So rev-vdW-DF2 missed our pass mark (0.2 eV and 25%, with differences under 50% off and 85% right in sign). RPBE met it. Trends between faces are barely tested. No measured case had a halogen, a precursor or a large ligand, or was on Mo or a silicide.", "Against 9 binding energies of H, O and small molecules on Ru, Rh and Ir, derived from measurements, the mean absolute error was 0.33 eV (29% of the mean size) in rev-vdW-DF2, 0.49 (43%) in r²SCAN+rVV10, 0.33 (29%) in optB88-vdW and 0.29 (25%) in RPBE. In rev-vdW-DF2, all of them were too strong. RPBE's error is mostly that of NH₃ and two alkanes, which it binds too weakly or not at all. In rev-vdW-DF2, 7 differences between them of over 0.2 eV (0.61 on average) were 25% off, and 100% had the right sign. So rev-vdW-DF2 missed our pass mark (0.2 eV and 25%, with differences under 50% off and 85% right in sign). Trends between faces are barely tested. No measured case had a halogen, a precursor or a large ligand, or was on Mo or a compound."], "this_network": {"fragments": 75, "steps": {"with a saddle": 126, "with no saddle on their lowest proposed path": 3, "with an estimated top": 5}, "layers": 11}, "how_steps_are_given": "Each functional's list is the reaction energy and the barrier (electronic, in eV), and log10 of the rate constant per second at 200, 300 and 400 °C. All are for the bare face, and count from reactants that lie apart, so crowding changes them. A rate is the constant times each reactant's coverage, and a landing's is for one site at its dose's pressure. The bonds and the prefactor are rev-vdW-DF2's, and the prefactor goes with the electronic barrier at 300 °C. The lists of fastest steps rank only scissions, chosen transfers and desorption, and not additions or most other reverse steps, which may be faster.", "cycle": {"simulation": "rev-vdW-DF2's at 250 °C", "outcome": "self-limited growth", "its last cycle's balance for each Ru atom, to two figures, without traces but with side reactions, which an endless supply of gas can make huge": "Ru(dmpd)2(g) + 2.2e+07 O3(g) + 3.8 H2(g) → Ru(s) + 14 CO2(g) + 0.065 CO(g) + 3.2e+07 O2(g) + 15 H2O(g)", "route": "One closed route along that cycle's net flows, for one unit of Ru. Others run beside it, so its net reaction needn't be the balance. On balance this route takes up no H2.", "net": {"reaction": "Ru(dmpd)2(g) + 13 O3(g) → Ru(s) + 14 CO2(g) + 11 H2O(g)", "electronic energy, and free energy at 200, 300 and 400 °C with each gas at 1 bar, in eV": {"rev-vdW-DF2": [-97.92, -104.86, -106.42, -107.94], "r²SCAN+rVV10": [-103.42, -110.36, -111.92, -113.45], "optB88-vdW": [-98.49, -105.43, -106.98, -108.51], "RPBE": [-99.28, -106.22, -107.78, -109.31]}, "agreement": "The functionals agree on the sign at 300 °C, where they differ by up to 5.50 eV, or 5% of its mean size.", "by_other_methods": {"about": "Enthalpy at 298 K, partly from measurement. The gases and the solid's free atoms are in each method, in Gaussians, with rev-vdW-DF2's vibrations. The atoms condense by their elements' measured enthalpies of sublimation (CRC Handbook, 2000), and a compound forms from its elements in rev-vdW-DF2. It has no spin–orbit coupling, whose lowering of a heavy atom would put deposition further downhill. No rate or simulation uses it. Against the tabulated enthalpies of 12 reductions of gaseous halides and oxides by H₂, the mean absolute error was 0.46 eV (20% of the mean size) in ωB97M-V, 0.55 (23%) in ωB97M(2) and 0.35 (15%) in CCSD(T). So ωB97M-V missed our pass mark (0.5 eV and 15%). On the 26 reactions by which the slabs' methods were checked, the mean absolute error was 0.72 eV (21% of the mean size) in ωB97M-V, 0.85 (25%) in ωB97M(2) and 0.32 (9.4%) in CCSD(T). On the 3 that burn ligands, the mean absolute error was 1.68 eV (2.7% of the mean size) in ωB97M-V, 1.68 (2.7%) in ωB97M(2) and 0.32 (2.1%) in CCSD(T) (on the 1 that gave a value). No scored case had Rh or Ir.", "enthalpy_at_25_°C_eV": {"CCSD(T)": -106.02, "ωB97M-V": -109.25, "ωB97M(2)": -108.26}}}, "doses": [{"dose": "Ru(dmpd)2", "sum": "Ru(dmpd)2(g) → Ru(s) + 9 H2(g) + 4 CHC* + 6 C*", "steps": [{"step": "Ru(dmpd)2(g) → Ru(dmpd)2*", "rev-vdW-DF2": [-1.82, 0.0, 3.7, 3.6, 3.6], "r²SCAN+rVV10": [-2.33, 0.0, 3.7, 3.6, 3.6], "optB88-vdW": [-1.81, 0.0, 3.7, 3.6, 3.6], "RPBE": [0.68, 0.68, -8.0, -6.7, -5.8]}, {"step": "Ru(dmpd)2* → Ru(dmpd)* + dmpd*", "note": "Its top isn't a converged saddle, but is held where a learned potential's was.", "rev-vdW-DF2": [-3.9, 0.19, 11.2, 11.5, 11.7], "r²SCAN+rVV10": [-4.23, 0.12, 11.9, 12.1, 12.2], "optB88-vdW": [-3.63, 0.23, 10.7, 11.1, 11.3], "RPBE": [-2.94, 9.6, 10.1, 10.5], "log10_prefactor": 13.1}, {"step": "Ru(dmpd)* → Ru* + dmpd*", "note": "Its lowest proposed path had no saddle. Any further barrier is the height of a pose on that path over the lowest one.", "rev-vdW-DF2": [-0.09, 9.2, 9.9, 10.4], "r²SCAN+rVV10": [-0.05, 0.47, 8.6, 9.4, 9.9], "optB88-vdW": [0.02, 0.47, 8.7, 9.4, 10.0], "RPBE": [0.01, 0.58, 7.5, 8.4, 9.1], "log10_prefactor": 13.5}, {"step": "dmpd* → CH3C(CH2)CC(CH2)CH3* + H*", "times": "2", "rev-vdW-DF2": [0.29, 11.2, 11.5, 11.8], "r²SCAN+rVV10": [-0.45, 0.31, 10.9, 11.4, 11.7], "optB88-vdW": [-0.39, 10.7, 11.2, 11.5], "RPBE": [-0.42, 0.33, 10.8, 11.2, 11.6], "bonds_at_the_saddle": "C–H 1.63 Å", "log10_prefactor": 14.1}, {"step": "CH3C(CH2)CC(CH2)CH3* → CH3C(CH)CC(CH2)CH3* + H*", "times": "2", "rev-vdW-DF2": [-0.51, 0.24, 11.6, 11.9, 12.2], "r²SCAN+rVV10": [-0.66, 0.24, 11.6, 11.9, 12.1], "optB88-vdW": [-0.36, 0.27, 11.3, 11.7, 11.9], "RPBE": [-0.45, 0.27, 11.3, 11.7, 11.9], "bonds_at_the_saddle": "C–H 1.58 Å", "log10_prefactor": 14.0}, {"step": "CH3C(CH)CC(CH2)CH3* → CH3C(CH)CC(CH)CH3* + H*", "times": "2", "rev-vdW-DF2": [-0.42, 0.43, 10.0, 10.7, 11.1], "r²SCAN+rVV10": [-0.48, 0.47, 9.6, 10.3, 10.8], "optB88-vdW": [-0.37, 0.46, 9.7, 10.4, 10.9], "RPBE": [0.5, 9.3, 10.1, 10.6], "bonds_at_the_saddle": "C–H 1.54 Å", "log10_prefactor": 14.5}, {"step": "CH3C(CH)CC(CH)CH3* → CH3C(C)CC(CH)CH3* + H*", "times": "2", "rev-vdW-DF2": [-0.3, 0.63, 8.2, 9.1, 9.8], "r²SCAN+rVV10": [7.8, 8.8, 9.5], "optB88-vdW": [-0.24, 7.7, 8.8, 9.5], "RPBE": [-0.24, 0.7, 7.4, 8.5, 9.3], "bonds_at_the_saddle": "C–H 1.66 Å", "log10_prefactor": 14.7}, {"step": "CH3C(C)CC(CH)CH3* → CH3C(C)CH* + CH3CC*", "times": "2", "rev-vdW-DF2": [-0.5, 0.79, 5.6, 7.0, 8.0], "r²SCAN+rVV10": [-0.58, 0.81, 5.4, 6.8, 7.8], "optB88-vdW": [0.89, 4.6, 6.1, 7.2], "RPBE": [-0.58, 0.91, 4.3, 5.9, 7.1], "bonds_at_the_saddle": "C–C 1.92 Å", "log10_prefactor": 13.9}, {"step": "CH3C(C)CH* → CH3CC* + CH*", "times": "2", "rev-vdW-DF2": [-0.68, 0.59, 7.0, 8.0, 8.8], "r²SCAN+rVV10": [-0.74, 0.63, 6.6, 7.7, 8.5], "optB88-vdW": [-0.68, 0.64, 6.5, 7.6, 8.4], "RPBE": [-0.66, 0.66, 6.3, 7.4, 8.2], "bonds_at_the_saddle": "C–C 1.84 Å", "log10_prefactor": 13.2}, {"step": "CH3CC* → CH3C* + C*", "times": "4", "rev-vdW-DF2": [-0.88, 0.58, 7.5, 8.5, 9.3], "r²SCAN+rVV10": [-1.04, 0.55, 7.8, 8.8, 9.5], "optB88-vdW": [-0.75, 0.69, 6.4, 7.6, 8.5], "RPBE": [-0.71, 6.7, 7.8, 8.7], "bonds_at_the_saddle": "C–C 1.88 Å", "log10_prefactor": 13.7}, {"step": "CH3C* → CH2C* + H*", "times": "4", "rev-vdW-DF2": [0.04, 0.61, 7.1, 8.0, 8.7], "r²SCAN+rVV10": [-0.03, 0.6, 7.2, 8.1, 8.8], "optB88-vdW": [0.12, 6.4, 7.5, 8.2], "RPBE": [0.21, 0.72, 5.9, 7.1, 7.9], "bonds_at_the_saddle": "C–H 1.66 Å", "log10_prefactor": 13.4}, {"step": "CH2C* → CHC* + H*", "times": "4", "rev-vdW-DF2": [-0.31, 0.39, 10.2, 10.7, 11.1], "r²SCAN+rVV10": [0.37, 10.4, 10.9, 11.2], "optB88-vdW": [-0.2, 0.46, 9.4, 10.0, 10.5], "RPBE": [-0.21, 0.46, 9.4, 10.1, 10.5], "bonds_at_the_saddle": "C–H 1.52 Å", "log10_prefactor": 14.1}, {"step": "CH* → C* + H*", "times": "2", "rev-vdW-DF2": [-0.12, 0.9, 5.1, 6.6, 7.6], "r²SCAN+rVV10": [-0.23, 0.88, 5.3, 6.8, 7.8], "optB88-vdW": [-0.03, 1.01, 4.0, 5.7, 6.8], "RPBE": [-0.03, 0.97, 4.4, 6.0, 7.1], "bonds_at_the_saddle": "C–H 1.47 Å", "log10_prefactor": 14.5}, {"step": "2 H* → H2*, with no saddle by assumption", "times": "9", "note": "Many starts of H2* fell apart as they relaxed on the learned potential PET-MAD, so the simulation lets it split and rejoin with no saddle, beside any path that has one. DFT didn't test that.", "reaction_energy_eV": {"rev-vdW-DF2": 0.81, "r²SCAN+rVV10": 0.92, "optB88-vdW": 0.74, "RPBE": 0.74}}, {"step": "H2* → H2(g)", "times": "9", "rev-vdW-DF2": [0.53, 0.53, 9.0, 9.9, 10.5], "r²SCAN+rVV10": [0.68, 0.68, 7.4, 8.6, 9.4], "optB88-vdW": [0.47, 0.47, 9.6, 10.4, 10.9], "RPBE": [0.32, 0.32, 11.3, 11.8, 12.1], "log10_prefactor": 14.6}, {"step": "Ru* → Ru(s)", "reaction_energy_eV": {"rev-vdW-DF2": -0.82, "r²SCAN+rVV10": -0.86, "optB88-vdW": -0.75, "RPBE": -0.7}}]}, {"dose": "O3", "sum": "13 O3(g) + 4 CHC* + 6 C* → 14 CO2(g) + 2 H2O(g) + 9 O*", "steps": [{"step": "O3(g) → 3 O*", "times": "13", "note": "No minimum was found for O3*, whose pieces stand for it.", "rev-vdW-DF2": [-10.74, 0.0, 5.1, 5.0, 5.0], "r²SCAN+rVV10": [-11.52, 0.0, 5.1, 5.0, 5.0], "optB88-vdW": [-10.78, 0.0, 5.1, 5.0, 5.0], "RPBE": [-9.54, 0.0, 5.1, 5.0, 5.0]}, {"step": "CHC* + O* → CHCO*", "times": "4", "rev-vdW-DF2": [0.94, 1.72, -5.5, -2.3, -0.1], "r²SCAN+rVV10": [0.98, 1.86, -7.0, -3.6, -1.1], "optB88-vdW": [0.91, 1.64, -4.6, -1.6, 0.6], "RPBE": [0.93, 1.72, -5.6, -2.4, -0.1], "bonds_at_the_saddle": "C–O 1.89 Å", "log10_prefactor": 12.8}, {"step": "CHCO* → CO* + CH*", "times": "4", "rev-vdW-DF2": [-1.21, 0.44, 8.9, 9.8, 10.3], "r²SCAN+rVV10": [-1.23, 0.53, 8.0, 9.0, 9.6], "optB88-vdW": [-1.2, 9.2, 10.0, 10.5], "RPBE": [-1.37, 0.18, 11.7, 12.1, 12.3], "bonds_at_the_saddle": "C–C 1.73 Å", "log10_prefactor": 13.6}, {"step": "CH* + O* → HCO*", "times": "4", "rev-vdW-DF2": [1.33, 1.9, -7.3, -3.7, -1.2], "r²SCAN+rVV10": [1.44, 2.04, -8.8, -5.0, -2.3], "optB88-vdW": [1.26, 1.81, -6.4, -3.0, -0.6], "RPBE": [1.3, 1.89, -7.3, -3.7, -1.2], "bonds_at_the_saddle": "C–O 1.90 Å", "log10_prefactor": 12.9}, {"step": "HCO* → CO* + H*", "times": "4", "rev-vdW-DF2": [0.53, 9.0, 9.8, 10.4], "r²SCAN+rVV10": [-0.71, 0.48, 9.5, 10.3, 10.8], "optB88-vdW": [-0.6, 0.59, 8.3, 9.2, 9.9], "RPBE": [-0.81, 0.52, 9.1, 9.9, 10.5], "bonds_at_the_saddle": "C–H 1.49 Å", "log10_prefactor": 14.5}, {"step": "C* + O* → CO*", "times": "6", "rev-vdW-DF2": [0.78, 2.29, -10.9, -6.7, -3.7], "r²SCAN+rVV10": [0.95, 2.45, -12.6, -8.1, -4.9], "optB88-vdW": [0.69, 2.28, -10.8, -6.6, -3.6], "RPBE": [0.52, 2.25, -10.5, -6.4, -3.4], "bonds_at_the_saddle": "C–O 1.76 Å", "log10_prefactor": 13.4}, {"step": "CO* + O* → CO2*", "times": "14", "rev-vdW-DF2": [1.28, 1.52, -3.3, -0.5, 1.5], "r²SCAN+rVV10": [1.24, 1.58, -4.0, -1.0, 1.0], "optB88-vdW": [1.27, 1.46, -2.7, 0.1, 2.0], "RPBE": [1.4, 1.51, -3.2, -0.4, 1.6], "bonds_at_the_saddle": "C–O 1.68 Å", "log10_prefactor": 12.9}, {"step": "CO2* → CO2(g)", "times": "14", "rev-vdW-DF2": [0.86, 0.86, 7.4, 9.0, 10.1], "r²SCAN+rVV10": [1.14, 1.14, 4.4, 6.5, 8.0], "optB88-vdW": [0.79, 0.79, 8.1, 9.6, 10.6], "RPBE": [-0.15, 0.0, 13.0, 13.1, 13.1], "log10_prefactor": 16.5}, {"step": "H* + O* → OH*", "times": "4", "rev-vdW-DF2": [0.59, 1.33, -0.3, 2.1, 3.8], "r²SCAN+rVV10": [0.61, 1.43, -1.4, 1.2, 3.0], "optB88-vdW": [0.55, 1.32, -0.2, 2.1, 3.8], "RPBE": [0.6, 1.34, -0.4, 2.0, 3.7], "bonds_at_the_saddle": "O–H 1.35 Å", "log10_prefactor": 13.8}, {"step": "2 OH* → H2O* + O*", "times": "2", "rev-vdW-DF2": [0.23, 0.61, 6.4, 7.5, 8.3], "r²SCAN+rVV10": [0.36, 0.72, 5.2, 6.5, 7.4], "optB88-vdW": [0.21, 0.56, 6.9, 7.9, 8.6], "RPBE": [-0.07, 0.46, 8.0, 8.8, 9.4], "bonds_at_the_saddle": "O–H 1.05 Å, H–O 1.48 Å", "log10_prefactor": 12.8}, {"step": "H2O* → H2O(g)", "times": "2", "rev-vdW-DF2": [0.65, 0.65, 8.6, 9.6, 10.3], "r²SCAN+rVV10": [0.78, 0.78, 7.3, 8.5, 9.4], "optB88-vdW": [0.66, 0.66, 8.5, 9.6, 10.2], "RPBE": [0.26, 0.26, 12.8, 13.1, 13.1], "log10_prefactor": 15.4}]}, {"dose": "H2", "sum": "9 H2(g) + 9 O* → 9 H2O(g)", "steps": [{"step": "H2(g) → H2*", "times": "9", "rev-vdW-DF2": [-0.53, 0.0, 5.8, 5.7, 5.7], "r²SCAN+rVV10": [-0.68, 0.0, 5.8, 5.7, 5.7], "optB88-vdW": [-0.47, 0.0, 5.8, 5.7, 5.7], "RPBE": [-0.32, 0.0, 5.8, 5.7, 5.7]}, {"step": "H2* → 2 H*, with no saddle by assumption", "times": "9", "note": "Many starts of H2* fell apart as they relaxed on the learned potential PET-MAD, so the simulation lets it split and rejoin with no saddle, beside any path that has one. DFT didn't test that.", "reaction_energy_eV": {"rev-vdW-DF2": -0.81, "r²SCAN+rVV10": -0.92, "optB88-vdW": -0.74, "RPBE": -0.74}}, {"step": "H* + O* → OH*", "times": "18", "values": "as above"}, {"step": "2 OH* → H2O* + O*", "times": "9", "values": "as above"}, {"step": "H2O* → H2O(g)", "times": "9", "values": "as above"}]}]}, "competing_reactions": {"fastest_steps_of_each_reactant_and_ligand": {"Ru(dmpd)2*": [{"step": "Ru(dmpd)2* → Ru(dmpd)* + dmpd*", "values": "as above"}, {"step": "Ru(dmpd)2* + H* → Ru(dmpd)* + Hdmpd*", "note": "Its top isn't a converged saddle, but is held where a learned potential's was.", "rev-vdW-DF2": [-3.29, 9.3, 9.9, 10.3], "r²SCAN+rVV10": [-3.5, 0.3, 9.7, 10.2, 10.6], "optB88-vdW": [-3.22, 0.36, 9.1, 9.7, 10.1], "RPBE": [-2.6, 0.53, 7.2, 8.1, 8.8], "log10_prefactor": 12.8}, {"step": "Ru(dmpd)2* + O* → Ru(dmpd)* + CH3C(CH2)CHC(CH3)CH2O*", "note": "Its top isn't a converged saddle, but is held where a learned potential's was.", "rev-vdW-DF2": [-2.71, 6.6, 7.7, 8.4], "r²SCAN+rVV10": [-2.99, 0.65, 6.8, 7.8, 8.5], "optB88-vdW": [-2.5, 0.69, 6.4, 7.5, 8.3], "RPBE": [-1.79, 0.88, 4.3, 5.8, 6.8], "log10_prefactor": 13.5}, {"step": "Ru(dmpd)2* → Ru(dmpd)2(g)", "rev-vdW-DF2": [1.82, 1.82, -2.0, 1.4, 3.8], "r²SCAN+rVV10": [2.33, 2.33, -7.4, -3.0, 0.0], "optB88-vdW": [1.81, 1.81, -1.9, 1.5, 3.9], "RPBE": [-0.68, 0.0, 13.0, 13.1, 13.1], "log10_prefactor": 17.4}], "H2*": [{"step": "H2* → 2 H*", "rev-vdW-DF2": [-0.81, 0.03, 13.0, 13.1, 13.1], "r²SCAN+rVV10": [-0.92, 0.02, 13.0, 13.1, 13.1], "optB88-vdW": [-0.74, 0.05, 12.9, 12.9, 12.9], "RPBE": [-0.74, 0.04, 13.0, 13.0, 13.0], "bonds_at_the_saddle": "H–H 1.07 Å", "log10_prefactor": 13.3}, {"step": "H2* → H2(g)", "values": "as above"}], "dmpd*": [{"step": "dmpd* → CH3C(CH2)CC(CH2)CH3* + H*", "values": "as above"}, {"step": "dmpd* + O* → CH3C(CH2)CC(CH2)CH3* + OH*", "rev-vdW-DF2": [0.18, 1.39, -0.3, 2.1, 3.8], "r²SCAN+rVV10": [0.16, 1.48, -1.2, 1.3, 3.2], "optB88-vdW": [0.16, 1.41, -0.4, 2.0, 3.7], "RPBE": [0.18, 1.43, -0.7, 1.8, 3.5], "bonds_at_the_saddle": "C–H 1.45 Å, H–O 1.34 Å", "log10_prefactor": 14.4}]}, "the_precursor_alone": {"about": "One dose and purge of the precursor on the clean face at 400 °C, in rev-vdW-DF2's simulation.", "gases_given_off_less_taken_up_per_nm2": {"H2(g)": 7.4}, "left_on_each_nm2": {"C*": 3.3, "C2*": 3.1}, "one_of_its_routes": "Ru(dmpd)2(g) → Ru(s) + 11 H2(g) + 4 C2* + 6 C*", "steps": [{"step": "Ru(dmpd)2(g) → Ru(dmpd)2*", "values": "as above"}, {"step": "Ru(dmpd)2* → Ru(dmpd)* + dmpd*", "values": "as above"}, {"step": "Ru(dmpd)* → Ru* + dmpd*", "values": "as above"}, {"step": "dmpd* → CH3C(CH2)CC(CH2)CH3* + H*", "times": "2", "values": "as above"}, {"step": "CH3C(CH2)CC(CH2)CH3* → CH3C(CH)CC(CH2)CH3* + H*", "times": "2", "values": "as above"}, {"step": "CH3C(CH)CC(CH2)CH3* → CH3C(CH)CC(CH)CH3* + H*", "times": "2", "values": "as above"}, {"step": "CH3C(CH)CC(CH)CH3* → CH3C(C)CC(CH)CH3* + H*", "times": "2", "values": "as above"}, {"step": "CH3C(C)CC(CH)CH3* → CH3C(C)CH* + CH3CC*", "times": "2", "values": "as above"}, {"step": "CH3C(C)CH* → CH3CC* + CH*", "times": "2", "values": "as above"}, {"step": "CH3CC* → CH3C* + C*", "times": "4", "values": "as above"}, {"step": "CH3C* → CH2C* + H*", "times": "4", "values": "as above"}, {"step": "CH2C* → CHC* + H*", "times": "4", "values": "as above"}, {"step": "CHC* → C2* + H*", "times": "4", "rev-vdW-DF2": [0.4, 1.44, -0.4, 2.0, 3.7], "r²SCAN+rVV10": [0.31, 1.44, -0.4, 2.0, 3.7], "optB88-vdW": [0.47, 1.51, -1.2, 1.3, 3.1], "RPBE": [0.49, 1.49, -1.0, 1.5, 3.3], "bonds_at_the_saddle": "C–H 1.46 Å", "log10_prefactor": 14.6}, {"step": "CH* → C* + H*", "times": "2", "values": "as above"}, {"step": "2 H* → H2*, with no saddle by assumption", "times": "11", "values": "as above"}, {"step": "H2* → H2(g)", "times": "11", "values": "as above"}, {"step": "Ru* → Ru(s)", "values": "as above"}]}, "by_thermodynamics": {"about": "Each reactant's most favourable overall reaction by itself or with the film, whatever its rate, among the calculated solids and this network's gases, by rev-vdW-DF2's free energy at 300 °C.", "Ru(dmpd)2": {"reaction": "Ru(dmpd)2(g) → Ru(s) + 17/2 C(s) + 11/2 CH4(g)", "electronic energy, and free energy at 200, 300 and 400 °C with each gas at 1 bar, in eV": {"rev-vdW-DF2": [-5.66, -8.75, -9.32, -9.88], "r²SCAN+rVV10": [-5.77, -8.85, -9.43, -9.98], "optB88-vdW": [-5.76, -8.85, -9.42, -9.97], "RPBE": [-5.35, -8.43, -9.01, -9.56]}, "agreement": "The functionals agree on the sign at 300 °C, where they differ by up to 0.42 eV, or 5% of its mean size."}, "O3": {"reaction": "3/2 Ru(s) + O3(g) → 3/2 RuO2(s)", "electronic energy, and free energy at 200, 300 and 400 °C with each gas at 1 bar, in eV": {"rev-vdW-DF2": [-6.59, -5.51, -5.3, -5.09], "r²SCAN+rVV10": [-7.4, -6.32, -6.11, -5.9], "optB88-vdW": [-7.05, -5.96, -5.75, -5.54], "RPBE": [-5.23, -4.15, -3.94, -3.73]}, "agreement": "The functionals agree on the sign at 300 °C, where they differ by up to 2.17 eV, or 41% of its mean size."}, "H2": "none"}, "decomposition_in_the_gas": {"method": "Single points in Gaussian bases in our DFT code, on PBE0-D3(BJ) structures, for the single steps that a search with the learned potential OrbMol-v2 found likeliest. Saddles have transition-state theory's rates, and bonds that break without one a ceiling, from rejoining at every collision. The rates are for 10 Pa of the vapour in 100 Pa of N2, and are forward ones alone, so less is lost where the products rejoin. Surfaces, chains and routes of several steps aren't counted, and can be far faster. Against 5 measured rates of silanes' and aluminium alkyls' eliminations at high pressure, the rates were off by a mean factor of 18.1 in ωB97M-V, 19.8 in PBE0-D3(BJ) and 86.0 in r²SCAN-D4. As free-energy barriers, in ωB97M-V, 8 differences between them of over 0.2 eV (0.68 on average) were 29% off, and 100% had the right sign. So ωB97M-V missed our pass mark (tenfold, with differences under 50% off and 85% right in sign). No transition metal's rate was checked, nor the slowing at low pressure. These rates aren't in the simulation.", "Ru(dmpd)2": {"fastest_at_400_°C": "Ru(dmpd)2 → Ru(CH3C(CH2)CHC(CH2)CH2) + Hdmpd", "log10 of a ceiling on the calculated channels' forward rate per second at 200, 300 and 400 °C": {"ωB97M-V": [-21.6, -14.0, -8.7], "PBE0-D3(BJ)": [-21.3, -13.8, -8.5], "r²SCAN-D4": [-21.9, -14.2, -8.9], "ωB97M(2)": [-26.0, -18.2, -12.5], "CCSD(T)": [-24.2, -16.2, -10.5]}}, "O3": {"fastest_at_400_°C": "O3 → O2 + O", "log10 of a ceiling on the calculated channels' forward rate per second at 200, 300 and 400 °C": {"ωB97M-V": [0.5, 1.8, 2.7], "PBE0-D3(BJ)": [0.5, 1.8, 2.7], "r²SCAN-D4": [-1.4, 0.2, 1.4], "ωB97M(2)": [0.3, 1.6, 2.5], "CCSD(T)": [-1.6, 0.1, 1.3]}}, "H2": {"fastest_at_400_°C": "H2 → 2 H", "log10 of a ceiling on the calculated channels' forward rate per second at 200, 300 and 400 °C": {"ωB97M-V": [-39.8, -31.6, -25.8], "PBE0-D3(BJ)": [-38.0, -30.1, -24.5], "r²SCAN-D4": [-39.4, -31.3, -25.6], "ωB97M(2)": [-39.8, -31.6, -25.8], "CCSD(T)": [-40.2, -31.9, -26.1]}}}}, "simulated_growth": {"about": "Simulated every 25 °C. Growth is the metal's atoms a nm² in the last cycle, and counts from 0.15. It's unlimited, as in chemical vapour deposition, if it's over 30 or if a dose of the precursor by itself still deposits over a quarter as much after 200 to 1,900 s of it, on the shared steps, which lack any traps or routes that this cycle's add. That deposit may then still be changing, by tenfold or more. What one reactant deposits otherwise is named at about that share, and etching is a net loss of the metal. Such rates assume an endless supply of gas. Self-limited growth needn't be saturated, since the cycle may clear the residues that stop a reactant by itself. A window is where growth is self-limited, the metal's share of the deposit is within 9 at.% of the film's, the precursor doesn't go on depositing with its residues, and no foreign solid is named. One is named only if it's favoured at the end of every dose (in unlimited growth, of the precursor's), among the elements and the incomplete set of compounds, nearly all binary, that were calculated. The face also has to hold over one atom a nm² of each of its foreign elements, even if only in whole ligands, so a solid may be favoured within a window too. Of several, the one that gains most for each of its atoms is named, though another may be more stable. Where the cycles swing, and no solid passes that test in all of them, one that passes it in over half of them is named. All four functionals put every checked deposition from a halide, a carbonyl or RuO4 too far uphill, by about half of its enthalpy's mean size, so a lack of growth, or etching, may be false even where they agree.", "doubt": "The precursor's carbon has no sink in the model's main runs, so any that stays shuts the face, and limits the growth by assumption. A lack of deposition by the precursor alone, or a window's upper end, is therefore no sign that it's stable. In the other limit, if its carbon can also become graphite with no barrier, which may be too easy, the precursor alone first goes on depositing at 125 °C in rev-vdW-DF2. Only bare C atoms and chains become graphite, so any other fragments can jam the face, and delay that by over 100 K. RuO3 leaves as fast as its vapour pressure in the model allows at 650 °C in r²SCAN+rVV10. That rate is an upper bound, and the pressure can be several powers of ten off, so any etching, onset or end of growth there is unsure. At 75 °C in rev-vdW-DF2; 100 °C in r²SCAN+rVV10; 100 °C in optB88-vdW the cycles don't settle, but swing, and their mean is given. Such swings need the model's uniform layer, and may not be real. Up to 400 °C the film is etched as RuO4 in only some functionals (325 to 400 °C in RPBE), so that may be their error. Near or below the simulated amounts of O*, DFT's layers rebuild the face or react, so their saturation is unsure, and a real face may go on reacting.", "rev-vdW-DF2": {"outcomes": {"50 °C": "no growth of Ru", "75 to 600 °C": "self-limited growth", "625 to 650 °C": "etching"}, "°C": [100, 150, 200, 250, 300, 350, 400], "Ru in a cycle": [1.4, 1.4, 1.0, 0.77, 0.69, 0.69, 0.71], "Ru from the precursor alone, with no sink for its carbon": [0, 0, 0, 0, 0, 0, 0], "Ru from the precursor alone, if its residues can form solids, and its carbon graphite, with no barrier": [0, 1.6, 660, 5300, 4200, 1500, 520], "where_the_layer_swings_from_cycle_to_cycle_so_that_the_last_ones'_mean_is_given": "75 °C", "C left in broken ligands by its first dose": [19, 20, 14, 11, 9.4, 9.2, 9.4], "at_50_°C_where_the_cycles_give_no_growth": {"left_on_each_nm2": {"H*": 9.5, "O*": 7.6, "CH3CO*": 5.0, "CH*": 0.66}, "most_limiting_step": "H* + O* → OH*, in the dose and purge of H2. Its barrier on the bare face is 1.33 eV. Made ten times faster both ways, it raises the growth a few cycles later from 0.12 to 0.67, the most of 36 tried that pile up no residue. Over the last 20 of 200 more cycles the mean growth is 0.67 with that haste, and 0.12 without."}}, "r²SCAN+rVV10": {"outcomes": {"50 to 75 °C": "no growth of Ru, with solid C favoured", "100 to 650 °C": "self-limited growth"}, "°C": [100, 150, 200, 250, 300, 350, 400], "Ru in a cycle": [0.87, 1.4, 1.5, 1.3, 1.1, 1.0, 1.0], "Ru from the precursor alone, with no sink for its carbon": [0, 0, 0, 0, 0, 0, 0], "Ru from the precursor alone, if its residues can form solids, and its carbon graphite, with no barrier": [0, 1.4, 1.5, 470, 12000, 28000, 15000], "where_the_layer_swings_from_cycle_to_cycle_so_that_the_last_ones'_mean_is_given": "100 °C", "C left in broken ligands by its first dose": [19, 20, 21, 18, 15, 14, 13], "at_75_°C_where_the_cycles_give_no_growth": {"left_on_each_nm2": {"H*": 12, "O*": 7.4, "CH3CC*": 3.3, "CH3C(C)CH*": 2.2}, "most_limiting_step": "CH3CHCH* + H* → CH3CHCH2*, in the dose and purge of H2. Its barrier on the bare face is 0.74 eV. Made ten times faster both ways, it raises the growth a few cycles later from 0.00033 to 0.0025, the most of 26 tried that pile up no residue. Over the last 20 of 200 more cycles the mean growth is 0.0025 with that haste, and 0.00035 without."}}, "optB88-vdW": {"outcomes": {"50 °C": "no growth of Ru", "75 to 550 °C": "self-limited growth", "575 °C": "no growth of Ru", "600 to 650 °C": "etching"}, "°C": [100, 150, 200, 250, 300, 350, 400], "Ru in a cycle": [1.1, 1.3, 1.1, 0.78, 0.64, 0.6, 0.6], "Ru from the precursor alone, with no sink for its carbon": [0, 0, 0, 0, 0, 0, 0], "Ru from the precursor alone, if its residues can form solids, and its carbon graphite, with no barrier": [0, 1.4, 59, 2500, 28000, 50000, 26000], "where_the_layer_swings_from_cycle_to_cycle_so_that_the_last_ones'_mean_is_given": "100 °C", "C left in broken ligands by its first dose": [19, 18, 15, 11, 8.6, 7.7, 7.6], "at_50_°C_where_the_cycles_give_no_growth": {"left_on_each_nm2": {"O*": 7.8, "CH3CO*": 5.9, "H*": 4.7, "CH*": 0.054}, "most_limiting_step": "H* + O* → OH*, in the dose and purge of H2. Its barrier on the bare face is 1.32 eV. Made ten times faster both ways, it raises the growth a few cycles later from 0.021 to 0.52, the most of 36 tried that pile up no residue. Over the last 20 of 200 more cycles the mean growth is 0.52 with that haste, and 0.021 without."}}, "RPBE": {"outcomes": {"50 to 275 °C": "no growth of Ru", "300 to 650 °C": "etching"}, "°C": [100, 150, 200, 250, 300, 350, 400], "Ru in a cycle": [0, 0, 0, 0, -0.22, -0.33, -0.47], "Ru from the precursor alone, with no sink for its carbon": [0, 0, 0, 0, 0, 0, 0], "Ru from the precursor alone, if its residues can form solids, and its carbon graphite, with no barrier": [0, 0, 0, 0, 0, 0, 0], "C left in broken ligands by its first dose": [0, 0, 0, 0, 0, 0, 0], "at_275_°C_where_the_cycles_give_no_growth": {"left_on_each_nm2": {"O*": 4.3}}}, "rev-vdW-DF2, if every adsorbate crowds every other": {"50 to 200 °C": "no growth of Ru, with solid C favoured", "225 °C": "no growth of Ru, with solid RuO2 favoured", "250 to 600 °C": "self-limited growth", "625 to 650 °C": "etching"}}, "one_simulated_cycle": {"about": "Cycle 3 of rev-vdW-DF2's simulation at 250 °C, on each nm². Only the largest amounts are given.", "doses": [{"dose": "Ru(dmpd)2", "gases_given_off_less_taken_up": {"H2(g)": 7.1, "Ru(dmpd)2(g)": -0.77, "CO(g)": 0.05}, "left_after_its_purge": {"C*": 2.6, "O*": 2.5, "CHC*": 2.3, "CCO*": 1.1, "C2*": 0.51, "CH*": 0.4}}, {"dose": "O3", "gases_given_off_less_taken_up": {"O2(g)": 25000000, "O3(g)": -17000000, "CO2(g)": 11, "H2O(g)": 1.4, "H2(g)": 0.016}, "left_after_its_purge": {"O*": 14}}, {"dose": "H2", "gases_given_off_less_taken_up": {"H2(g)": -10, "H2O(g)": 10}, "left_after_its_purge": {"O*": 3.7}}]}, "simulated_window_up_to_400_°C": {"rev-vdW-DF2": "75 to 400 °C", "r²SCAN+rVV10": "100 to 400 °C", "optB88-vdW": "75 to 400 °C", "RPBE": "none", "agreement": "The functionals disagree on whether there is one.", "rev-vdW-DF2, if every adsorbate crowds every other": "250 to 400 °C", "what the precursor's own deposition leaves of each window if its carbon can also become graphite with no barrier": {"rev-vdW-DF2": "75 to 100 °C", "r²SCAN+rVV10": "100 to 125 °C", "optB88-vdW": "75 to 125 °C"}, "caveat": "Within rev-vdW-DF2's window, a long dose of the precursor by itself favours solid C. It might go on decomposing on that solid, which the model can't show, so a real window may end far lower.", "solids_within_a_cycle": "At 250 °C rev-vdW-DF2 favours solid C after Ru(dmpd)2, by 0.66 eV an atom; and RuO2 after O3, by 0.75 eV an atom. The model keeps such atoms on top, for another dose to remove, so a real film may be less pure, or that solid."}}